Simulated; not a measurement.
{"series": "A radical breaks one of a surface atom's bonds (the surface: Si₀.₅Ge₀.₅(100)-(2×1), with one F on each dimer atom; the site: 1; the bond: to *Ge (a back bond); the atom's end groups: F; the atom's bonds to the solid: 3; the atom that the radical attacks: the reacting one)", "what_changes": "the etchant", "about": "These values are gathered from the members' own records, and the series may have further members that aren't given here. A pair of members is compared in the methods that have both. The methods disagree on it if two put it in opposite orders, each by more than any stated margin, and it's otherwise too close to tell if one is within that margin. Signs are counted likewise. A percentage is null where the mean size is within the margin. Agreement between methods doesn't show that they're right.", "quantities": [{"quantity": "the reaction energy, in eV", "methods_and_checks": ["Plane-wave PAW DFT on slabs in the DFT code, with no zero-point terms. A learned potential proposed the structures, r²SCAN+rVV10 converged them, and any other method is a single point on those. For five abstractions of H from silanes and germane by H or Br atoms in the gas, whose measured activation energies are 0.03 to 0.22 eV, r²SCAN+rVV10 and HSE06-D3(BJ) gave no barrier, and CCSD(T) on r²SCAN+rVV10's paths was 67% too low, so all missed our mark. The highest step of one atom's removal didn't predict the measured activation energies of eight whole etches of Si and SiO₂, and missed our mark. Three of those, all by halogens or their atoms, had a stage for which no path to a stable product was found, and the other five were off by 0.8 eV on average (about 80%). RPBE has no dispersion term, so can put a state that dispersion binds, as it does a large adsorbed molecule, far too high. The methods' agreement is therefore also counted without it. A value “on a cluster” is a hybrid's on the slab, corrected to the named method on a cluster that is cut from it, and so isn't independent of that hybrid's."], "members": [{"member": "F", "note": "Its own record lists a doubt.", "r²SCAN+rVV10": -3.14, "HSE06-D3(BJ)": -2.83, "rev-vdW-DF2": -3.36, "RPBE": -2.88, "ωB97M-V on a cluster": -2.97}, {"member": "H", "note": "Its own record lists a doubt. It's to the lowest product found. The path's own is -1.20 eV in r²SCAN+rVV10.", "r²SCAN+rVV10": -1.33, "HSE06-D3(BJ)": -1.15, "ωB97M-V on a cluster": -1.26}]}]}